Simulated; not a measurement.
{"formula": "YScO3", "space_group": "R-3", "property": "relaxed structure and formation energy", "method": {"name": "r²SCAN", "program": "dft", "known_error": "On oxides and halides in our tests, it missed measured formation enthalpies by 0.07 eV per atom and volumes by 1% on average. Its competing phases and elements may have used any of our builds. Put on one zero, their energies agreed within 0.13 meV per atom in nine of ten, but about one magnetic run in fifty ended in another state."}, "notes": ["A learned potential took the relaxation's first steps, and DFT finished it. No distortion of lower symmetry was looked for, except any that an order of spins or orbitals brings, so the crystal may be unstable against one.", "The hull is built from a list of measured and predicted phases of these elements, in the same method. Most of those were relaxed by a learned potential and then loosely by DFT, which in a few left the potential's cell as it was.", "In our tests the cohesive energies of 22 transition metals missed by 0.4 eV per atom on average, and a compound carries its elements' errors in proportion.", "The formation energy is relative to hcp Y (ferromagnetic in r²SCAN, unlike the real metal; the moments lower that metal by about 40 meV per Y atom), hcp Sc (ferromagnetic in r²SCAN, unlike the real metal; the moments lower that metal by about 40 meV per Sc atom) and O₂ molecules.", "The gap in r²SCAN is typically 20 to 30% too narrow, by our tests."], "values": {"formation_energy_eV_per_atom": -3.807, "energy_above_hull_meV_per_atom": 61, "cohesive_energy_eV_per_atom": 7.14, "band_gap_eV": 5.01, "gap_is_direct": false, "least_direct_gap_eV": 5.12, "density_g_per_cm3": 4.63, "volume_Å3_per_atom": 13.04, "magnetic_order": "none", "dimensions_of_bonding": 3, "is_polar": false, "nearest_neighbours_Å": {"Sc–O": 2.09, "Y–O": 2.21}, "neighbours": {"Y": "6 O (3 at 2.21 and 3 at 2.36 Å) [YO₆ octahedron, angles 74 to 106°]", "Sc": "6 O (3 at 2.09 and 3 at 2.19 Å) [ScO₆ octahedron, angles 81 to 103°]", "O": "2 Sc at 2.09 and 2.19 Å and 2 Y at 2.21 and 2.36 Å"}, "shortest_distances_of_other_pairs_Å": {"Y–Sc": 3.16, "Sc–Sc": 3.25, "Y–Y": 3.31}, "lowest_mixture_of_other_formulas": [{"formula": "Y3ScO6", "space_group": "R-3", "share_of_atoms": 0.667, "formation_energy_eV_per_atom": -3.873, "structure_is_by_analogy": true}, {"formula": "Sc2O3", "space_group": "Ia-3", "share_of_atoms": 0.333, "formation_energy_eV_per_atom": -3.857, "structure_is_from": "the Materials Project"}], "energy_above_that_mixture_meV_per_atom": 61}, "measured": ["Measured on YScO3 (amorphous): band gap 6.0 eV (film).", "Measured on YScO3 (perovskite, Pnma): density 4.931 g/cm³ (from unit-cell volume)."], "structure": {"cell": {"a": 5.542, "c": 14.709}, "sites": [["Y", "6c", 0, 0, 0.1376], ["Sc", "6c", 0, 0, 0.3521], ["O", "18f", 0.0211, 0.3056, 0.253]], "relaxed_in": "r²SCAN", "before_relaxation": {"source": "a calculated one from the Open Quantum Materials Database", "space_group": "R-3", "cell": {"a": 5.54, "c": 14.75}, "sites": [["Y", "6c", 0, 0, 0.1376], ["Sc", "6c", 0, 0, 0.3522], ["O", "18f", 0.0212, 0.306, 0.2531]]}}, "notes_on_the_results": {"notes": ["Through its 6 O, Y shares a face with 1 Sc, edges with 3 Y, and corners with 9 Sc. Through its 6 O, Sc shares a face with 1 Y, edges with 3 Sc, and corners with 9 Y.", "Another structure of this formula, one from the Materials Project in space group Pnma, lies 46 meV per atom below the crystal. That structure has a formation energy of −3.852 eV per atom and 12.3 Å³ per atom, and is listed with 20 atoms in its primitive cell. On its own mesh of k-points, that structure's gap is 5.1 eV in r²SCAN. The Materials Project or the COD lists a sample in that space group.", "No moments survive from a start with parallel spins.", "The band gap is indirect, from a point near k = (0.03, 0.39, 0.22) to a point near k = (0.37, 0.24, 0.51). The least direct gap lies at a point near k = (0.5, −0.14, 0.22). Here k is in the reciprocal axes of the conventional cell."]}, "run_times": {"relaxation_and_ground_state": ["The learned potential PET-MAD, first guess at the structure, which DFT may not use (10 atoms): 12 s on 4 vCPUs (AMD EPYC).", "r²SCAN single point, 2 runs (10 atoms): 8 s (4×4×4 k-mesh, spin-polarised) and 11 s (7×7×7 k-mesh) on 4 vCPUs (AMD EPYC).", "r²SCAN relaxation (10 atoms, 4×4×4 k-mesh, 5 steps): 8 s on 4 vCPUs (AMD EPYC).", "r²SCAN single point with band energies, 4 runs (10 atoms, 4×4×4 k-mesh): from 7 s (bands at 38 k-points) to 10 s (bands at 76 k-points) on 4 vCPUs (AMD EPYC), summing to 32 s.", "Together these used 4.7 vCPU-minutes."]}}